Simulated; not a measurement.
{"title": "Selective deposition: H₂ [hydrogen] on what MoOF₄ [tetrafluorooxomolybdenum] leaves on hydroxylated monoclinic ZrO₂(-111), with 4.5 bridging OH per nm²", "notation": "A star marks what is bound to the surface. Where an atom is called the face's, it may be the fragment's.", "series": [{"series": "Selective deposition: H₂ [hydrogen] on what MoOF₄ [tetrafluorooxomolybdenum] leaves on each surface", "what_changes": "the surface"}, {"series": "Selective deposition: H₂ [hydrogen] on what each precursor leaves on hydroxylated monoclinic ZrO₂(-111), with 4.5 bridging OH per nm²", "what_changes": "the precursor"}, {"series": "Selective deposition: each co-reactant on what MoOF₄ [tetrafluorooxomolybdenum] leaves on hydroxylated monoclinic ZrO₂(-111), with 4.5 bridging OH per nm²", "what_changes": "the co-reactant"}], "method": {"slab": "The slab was cut from the bulk crystal, with 3 trilayers, of which the lowest is held. Water was split on it, at places that were sought with the learned potential PET-MAD and ranked in r²SCAN+rVV10. Its back has the same ending, which is held too. It carries the product of the fastest first reaction that was found, O–H* + MoOF₄ → O–MoOF₃* + HF. For this record DFT relaxed all but the 45 held atoms of the slab's 130 (MoZr₃₆H₁₁O₇₉F₃), in a periodic cell of 11.97 by 12.18 Å at 114° (1.33 nm²) that is 27.5 Å high.", "dft": "Plane-wave PAW DFT, with a cutoff of 570 eV (around which the plane waves fade out), the Γ point alone, Gaussian smearing of 0.01 eV and a dipole correction. Each gas is one molecule in a box, at the same cutoff. Structures were converged on r²SCAN+rVV10's own forces, to 0.03 eV/Å unless a doubt says otherwise, by our optimiser, in which a learned potential only chooses the next point. Each energy is then a single point with a search for lower electronic states, magnetic ones included. The values in HSE06-D3(BJ), optB88-vdW, rev-vdW-DF2 and ωB97M-V are such single points on r²SCAN+rVV10's structures, and not those methods' own minima or saddles.", "search_for_poses": "The bound state is the lowest unreacted one that the searches for reactions met, so only places near the reacting sites were tried.", "search_for_reactions": "The sorts of reaction were chosen by rule, from the molecule's groups and the face's sites. Each was searched with the potential PET-MAD (PET-MAD-S 1.6, learned from r²SCAN without spin), with D3(BJ) added, from many docked starts at a few sites of each kind, by climbing from half-made bonds and by driving them. A second search with a learned potential proposed further paths. DFT followed the likeliest paths of the likeliest sorts, going by their tops and by how firmly their products are held. A product is its own path's, and a lower one may lie at another site. A saddle has a negative curvature in DFT, and was followed down on both sides. No barrier was searched for between the gas, the bound state and a path's own start. A lower path, or another reaction altogether, may exist.", "warnings": "The optimiser's points go through the program's interface for dynamics, which can warn of a trajectory's energy whenever the search jumps to an unrelated structure. A real change of electronic state at a given structure shows against its single point, and is then listed as a doubt.", "states": "All of these are r²SCAN+rVV10's, unless a key names another method. An atom's number is its place in the cell, and a bonded neighbour is any atom within about 1.3 times the sum of the covalent radii, which at a saddle can be a mere contact. Energies count from the surface before the step, with any arriving gas far away. An imaginary wavenumber is from DFT's curvature along a direction that the optimiser's model gave, so its size is a lower limit. A slab's gap and edges are those of the whole thin slab at its k-points, surface states and underside included, so they aren't the material's own. Where a molecule has no bound empty level, its LUMO is a state of its box. The dipole is the whole cell's, and is positive where its positive end is on top. Lists of vibrations hold the other atoms still, and so can give a smaller imaginary one. Positions are those of the molecule and the atoms that hold it, with the vacuum along +z."}, "known_errors": ["This method's transition states missed our check against measurements: r²SCAN+rVV10 put 18 of 19, mostly of small molecules on silicon and metals, lower against the gas than experiments do, and was off by 0.38 eV on average (76% of their mean size, or 3.7 decades in a rate at 250 °C), and rev-vdW-DF2 by 0.30 eV (59%). A second check judged r²SCAN+rVV10's mean errors by pass marks that we fixed beforehand. Its measurements are mostly of small molecules, and its desorptions mostly of weakly bound ones, near 200 K. The 55 free-energy barriers to desorption from metals were 22% off, mostly too high, which passes, but is no better than guessing one value for all (rev-vdW-DF2 was 30% off, mostly too low, and misses). Without Au and Ag r²SCAN+rVV10's error is 32%, which would miss. The 31 on bare oxides and graphite were 18% off, which passes (rev-vdW-DF2 was 29% off, and misses). The 20 prefactors of desorption were 1.5 decades off, mostly too high, which only just passes, but is no better than guessing one value for all. The 16 free-energy barriers to a first reaction on metals were 26% off, mostly too low, which misses (rev-vdW-DF2 was 26% off, mostly too low, and misses). The 14 free-energy barriers to a layer's decomposition on metals were 51% off, mostly too high, which misses, and is no better than guessing one value for all (rev-vdW-DF2 was 50% off, and misses). The worst was four times too high, in a perfect layer that left its fragments no free site, and 3 more layers gave no value. The 10 chances that a precursor reacts at a collision were 4.2 decades off, too high in 8, which misses, and is no better than guessing one value for all (rev-vdW-DF2 was 4.0 decades off, too high in 8, and misses). About half of those references are our estimates from the dose that saturates a face, whereas the calculation is for its best site. The 12 chances that H₂ or CH₄ reacts at a collision with a metal were 1.6 decades off, too high in 12, which passes (rev-vdW-DF2 was 1.0 decades off, too high in 10, and passes). The 43 full layers' densities were 27% off, which misses. On metals the outcome was right for 42 of 43 molecules that react on heating, and 18 of 27 that leave whole, which misses. Another 5 of its slowest cases hadn't ended. No rate was checked for a precursor of Mo, Ru or Hf, on a native oxide, or for any precursor on a layer.", "In r²SCAN+rVV10, 39 bound states moved by 0.02 eV on average (1% of the binding), and by 0.2 eV at most. The tops of 34 fastest reactions moved by 0.11 eV (11% of the barrier): four were lower by 0.1 to 0.5 eV, and three were higher, the worst by 0.8 and 1.2 eV. Once a slower reaction's top fell by 0.5 eV, which made it the fastest. Both searches share their potentials and their rules for sites, so they can miss the same path.", "Outside the rates, energies are electronic ones, extrapolated to no smearing, with no zero-point, thermal or entropy terms and no spin–orbit coupling. They hold for this slab and coverage, and the slab's size wasn't varied for this case.", "The face is one ideal slab, without steps, defects or impurities other than any that its description names, and it carries one such molecule in each cell.", "These are calculated steps on ideal slabs, and no forecast of whether or where a film grows, even where the methods agree. A rule that we built on such steps called 22 of 50 published cases of selective deposition rightly (44%), where always saying “no selectivity” gets 25."], "doubts": ["Some of these results are doubtful; see the notes after them."], "binding": {"value": {"quantity": "adsorption energy, which is negative where it binds. With its sign turned it's the barrier to desorption, if none lies in the way of adsorption", "eV": {"r²SCAN+rVV10": -0.13, "HSE06-D3(BJ)": -0.17, "optB88-vdW": -0.11, "rev-vdW-DF2": -0.09, "ωB97M-V": -0.11}, "agreement": "The slab's 5 methods with dispersion agree on the sign, and span 0.08 eV, or 62% of r²SCAN+rVV10's value."}, "held_by": "no bond or hydrogen bond, going by distances", "shortest_distances_Å": {"its H to the face's Zr": 2.5}, "states": {"the surface alone": {"bonded_neighbours_Å": {"Zr105": "O84 2.09, O85 2.14, O108 2.16, O112 2.18, O110 2.19, O115 2.20, O118 2.38"}, "bader_charges_e": {"Zr105": 2.71}, "gap_eV": {"r²SCAN+rVV10": 3.04, "HSE06-D3(BJ)": 4.12}, "band_edges_from_the_vacuum_eV": {"r²SCAN+rVV10": {"highest_filled": -7.22, "lowest_empty": -4.18}, "HSE06-D3(BJ)": {"highest_filled": -7.95, "lowest_empty": -3.83}}, "dipole_e_Å": -0.5}, "the free molecule": {"bonded_neighbours_Å": {"H131": "H132 0.74", "H132": "H131 0.74"}, "bader_charges_e": {"H131": 0.0, "H132": 0.0}, "homo_lumo_gap_eV": {"r²SCAN+rVV10": 10.91, "HSE06-D3(BJ)": 11.49}}, "the bound molecule": {"bonded_neighbours_Å": {"Zr105": "O84 2.01, O108 2.14, O110 2.15, O85 2.16, O112 2.18, O115 2.20", "H131": "H132 0.76", "H132": "H131 0.76"}, "bader_charges_e": {"Zr105": 2.69, "H131": -0.06, "H132": 0.07, "sum over the atoms from the gas": 0.01}, "gap_eV": {"r²SCAN+rVV10": 3.0, "HSE06-D3(BJ)": 4.08}, "dipole_e_Å": -0.53}}, "vibrations": {"method": "r²SCAN+rVV10, harmonic, with imaginary wavenumbers written as negative", "moving_atoms": "H2", "zero_point_energy_less_the_reactants_eV": 0.12, "wavenumbers_per_cm": [4179, 857, 413, 373, 297, 232]}, "positions_Å": "O84 0.48 10.27 13.16; O85 -2.32 11.03 13.45; Zr105 -0.58 10.96 14.72; O108 -1.48 9.03 14.92; O110 0.80 12.60 14.71; O112 -1.65 12.82 15.11; O115 1.14 9.99 15.69; H131 -0.73 11.01 17.22; H132 -1.44 10.82 17.08"}, "reactions": [{"sort": "transfer of its hydrogen to the fragment's F", "equation": "MoOF₃* + H₂ → MoHOF₂* + HF", "reacting_bonds": {"where_the_path's_search_began": "at the grafted Mo, with the molecule's hydrogen going straight to the F", "bonds_to_form": ["H132–F130", "Mo126–H131"], "bonds_to_break": ["H131–H132"], "bonds_free_to_break_or_stay": ["Zr100–F130", "Mo126–F130"]}, "outcome": "One saddle was found on the path.", "doubts": ["Some of these results are doubtful; see the notes after them."], "values": [{"quantity": "barrier, from the bound molecule to the highest saddle", "eV": {"r²SCAN+rVV10": 1.35, "HSE06-D3(BJ)": 1.15, "optB88-vdW": 1.3, "rev-vdW-DF2": 1.23, "ωB97M-V": 1.28}, "agreement": "The slab's 5 methods with dispersion span 0.20 eV, or 15% of r²SCAN+rVV10's value."}, {"quantity": "energy of the highest saddle, from the reactants apart", "eV": {"r²SCAN+rVV10": 1.23, "HSE06-D3(BJ)": 0.98, "optB88-vdW": 1.19, "rev-vdW-DF2": 1.15, "ωB97M-V": 1.17}, "agreement": "The slab's 5 methods with dispersion agree on the sign, and span 0.25 eV, or 20% of r²SCAN+rVV10's value."}, {"quantity": "reaction energy with all the products on the surface, from the reactants apart", "eV": {"r²SCAN+rVV10": 1.05, "HSE06-D3(BJ)": 0.8, "optB88-vdW": 1.05, "rev-vdW-DF2": 0.99, "ωB97M-V": 0.92}, "agreement": "The slab's 5 methods with dispersion agree on the sign, and span 0.25 eV, or 24% of r²SCAN+rVV10's value."}, {"quantity": "reaction energy with the by-product in the gas, from the reactants apart", "eV": {"r²SCAN+rVV10": 1.54, "HSE06-D3(BJ)": 1.24, "optB88-vdW": 1.48, "rev-vdW-DF2": 1.4, "ωB97M-V": 1.35}, "agreement": "The slab's 5 methods with dispersion agree on the sign, and span 0.30 eV, or 19% of r²SCAN+rVV10's value."}, {"quantity": "desorption energy of the by-product, which includes the surface's relaxation afterwards, with no barrier searched for", "eV": {"r²SCAN+rVV10": 0.48, "HSE06-D3(BJ)": 0.44, "optB88-vdW": 0.43, "rev-vdW-DF2": 0.41, "ωB97M-V": 0.42}, "agreement": "The slab's 5 methods with dispersion agree on the sign, and span 0.07 eV, or 15% of r²SCAN+rVV10's value."}], "notes": ["Where two minima follow each other on the path, the saddle between them wasn't located. They can differ in conformation or in bonding."], "states": [{"state": "the path's start", "is": "a minimum", "energy_eV": -0.11, "lengths_Å": {"H132–F130": 2.58, "Mo126–H131": 4.34, "H131–H132": 0.75, "Zr100–F130": 2.36, "Mo126–F130": 2.06}, "bonded_neighbours_Å": {"Zr100": "O79 2.03, O113 2.07, O94 2.07, O109 2.13, O107 2.23, O89 2.36, F130 2.36", "Mo126": "O127 1.69, O119 1.76, O107 1.99, F129 1.85, F130 2.06, F128 2.22", "F130": "Mo126 2.06, Zr100 2.36", "H131": "H132 0.75", "H132": "H131 0.75"}, "bader_charges_e": {"Zr100": 2.69, "Mo126": 2.86, "F130": -0.74, "H131": -0.01, "H132": 0.03, "sum over the atoms from the gas": 0.01}, "gap_eV": {"r²SCAN+rVV10": 3.0, "HSE06-D3(BJ)": 4.07}, "dipole_e_Å": -0.48}, {"state": "the saddle", "is": "a saddle", "energy_eV": 1.23, "lengths_Å": {"H132–F130": 0.96, "Mo126–H131": 1.77, "H131–H132": 1.32, "Zr100–F130": 3.66, "Mo126–F130": 3.81}, "angles_deg": {"H131–H132–F130": 164, "Zr100–F130–H132": 67, "Mo126–F130–H132": 12, "H132–H131–Mo126": 138, "F130–Mo126–H131": 21}, "imaginary_wavenumber_per_cm": 34, "bonded_neighbours_Å": {"Zr100": "O79 1.98, O94 2.07, O113 2.07, O109 2.14, O107 2.21, O89 2.30", "Mo126": "O127 1.69, O119 1.79, O107 2.05, H131 1.77, F129 1.84, F128 2.20", "F130": "H132 0.96", "H131": "Mo126 1.77", "H132": "F130 0.96"}, "bader_charges_e": {"Zr100": 2.65, "Mo126": 2.71, "F130": -0.75, "H131": -0.39, "H132": 0.67}, "gap_eV": {"r²SCAN+rVV10": 2.95, "HSE06-D3(BJ)": 4.06}, "dipole_e_Å": -0.56}, {"state": "intermediate 1", "is": "a minimum", "energy_eV": 1.04, "lengths_Å": {"H132–F130": 0.97, "Mo126–H131": 1.81, "H131–H132": 1.34, "Zr100–F130": 4.61, "Mo126–F130": 3.81}}, {"state": "the path's end", "is": "a minimum", "energy_eV": 1.05, "lengths_Å": {"H132–F130": 0.94, "Mo126–H131": 1.77, "H131–H132": 2.62, "Zr100–F130": 5.34, "Mo126–F130": 3.63}, "bonded_neighbours_Å": {"Zr100": "O79 1.99, O94 2.06, O113 2.07, O109 2.14, O107 2.19, O89 2.32", "Mo126": "O127 1.69, O119 1.81, O107 2.04, H131 1.77, F129 1.89, F128 2.20", "F130": "H132 0.94", "H131": "Mo126 1.77", "H132": "F130 0.94"}, "bader_charges_e": {"Zr100": 2.64, "Mo126": 2.65, "F130": -0.76, "H131": -0.36, "H132": 0.75}, "gap_eV": {"r²SCAN+rVV10": 2.93, "HSE06-D3(BJ)": 4.05}, "dipole_e_Å": -0.48}, {"state": "the surface after the step", "is": "a minimum", "lengths_Å": {"Mo126–H131": 1.76}, "bonded_neighbours_Å": {"Zr100": "O79 1.98, O113 2.07, O94 2.07, O109 2.15, O107 2.19, O89 2.31", "Mo126": "O127 1.69, O119 1.81, O107 2.09, H131 1.76, F129 1.84, F128 2.20", "H131": "Mo126 1.76"}, "bader_charges_e": {"Zr100": 2.65, "Mo126": 2.67, "H131": -0.36}, "gap_eV": {"r²SCAN+rVV10": 3.14, "HSE06-D3(BJ)": 4.27}, "band_edges_from_the_vacuum_eV": {"r²SCAN+rVV10": {"highest_filled": -7.2, "lowest_empty": -4.06}, "HSE06-D3(BJ)": {"highest_filled": -7.93, "lowest_empty": -3.66}}, "dipole_e_Å": -0.49}, {"state": "the leaving gas", "is": "a molecule of HF", "lengths_Å": {"H132–F130": 0.92}, "bonded_neighbours_Å": {"F130": "H132 0.92", "H132": "F130 0.92"}, "bader_charges_e": {"F130": -0.72, "H132": 0.72}, "homo_lumo_gap_eV": {"r²SCAN+rVV10": 9.74, "HSE06-D3(BJ)": 10.74}}], "vibrations_at_its_top": {"method": "r²SCAN+rVV10, harmonic, with imaginary wavenumbers written as negative", "moving_atoms": "H3F", "zero_point_energy_less_the_reactants_eV": 0.18, "wavenumbers_per_cm": [3674, 3224, 1778, 952, 798, 757, 645, 603, 546, 157, 87, -34]}, "positions_Å": {"the saddle": "O79 5.22 10.31 12.45; O89 3.17 11.20 13.68; O94 7.23 11.28 14.32; Zr100 5.27 10.63 14.41; O107 4.68 12.61 15.21; O109 6.46 8.89 14.75; O113 3.98 9.17 15.09; O119 2.82 13.77 16.36; Mo126 4.08 12.79 17.17; O127 3.42 11.24 17.30; F128 5.30 14.59 16.83; F129 4.26 13.33 18.92; F130 7.08 10.47 17.58; H131 5.77 12.27 17.21; H132 6.45 11.20 17.55", "the surface after the step": "O79 5.22 10.31 12.46; O89 3.15 11.19 13.68; O94 7.24 11.29 14.31; Zr100 5.27 10.65 14.41; O107 4.71 12.64 15.12; O109 6.48 8.90 14.80; O113 3.99 9.16 15.08; O119 2.89 13.69 16.36; Mo126 4.17 12.69 17.15; O127 3.48 11.15 17.24; F128 5.36 14.51 16.83; F129 4.42 13.18 18.91; H131 5.79 12.03 17.00"}, "notes_on_the_results": {"doubts": ["At the saddle none of the step's own bonds is clearly forming or breaking: each is either well beyond a bond's length or little changed by the unstable mode, in which F130 moves most. So it's either a very loose saddle or that of another motion on the way, such as a group's turning. Values that rest on it are this path's, and a better path may lie lower."]}}, {"sort": "transfer of its hydrogen to the fragment's O", "equation": "MoOF₃* + H₂ → MoHF₃(OH)*", "reacting_bonds": {"where_the_path's_search_began": "at the grafted Mo, with the molecule's hydrogen going straight to the O", "bonds_to_form": ["H132–O127", "Mo126–H131"], "bonds_to_break": ["H131–H132"]}, "outcome": "One saddle was found on the path.", "values": [{"quantity": "barrier, from the bound molecule to the highest saddle", "eV": {"r²SCAN+rVV10": 1.4, "HSE06-D3(BJ)": 1.48, "optB88-vdW": 1.51, "rev-vdW-DF2": 1.45, "ωB97M-V": 1.48}, "agreement": "The slab's 5 methods with dispersion span 0.11 eV, or 8% of r²SCAN+rVV10's value."}, {"quantity": "energy of the highest saddle, from the reactants apart", "eV": {"r²SCAN+rVV10": 1.28, "HSE06-D3(BJ)": 1.31, "optB88-vdW": 1.4, "rev-vdW-DF2": 1.36, "ωB97M-V": 1.37}, "agreement": "The slab's 5 methods with dispersion agree on the sign, and span 0.12 eV, or 9% of r²SCAN+rVV10's value."}, {"quantity": "reaction energy with all the products on the surface, from the reactants apart", "eV": {"r²SCAN+rVV10": 0.11, "HSE06-D3(BJ)": 0.02, "optB88-vdW": 0.26, "rev-vdW-DF2": 0.27, "ωB97M-V": -0.1}, "agreement": "The slab's 5 methods with dispersion disagree on the sign, and span 0.37 eV, or 336% of r²SCAN+rVV10's value."}], "states": [{"state": "the saddle", "is": "a saddle", "energy_eV": 1.28, "lengths_Å": {"H132–O127": 1.29, "Mo126–H131": 1.87, "H131–H132": 1.02}, "angles_deg": {"H131–H132–O127": 142, "H132–H131–Mo126": 73}, "imaginary_wavenumber_per_cm": 1520, "bonded_neighbours_Å": {"Mo126": "O119 1.69, O127 1.79, O107 1.96, H132 1.85, H131 1.87, F128 2.13, F129 2.14, F130 2.15", "O127": "Mo126 1.79", "H131": "Mo126 1.87", "H132": "Mo126 1.85"}, "bader_charges_e": {"Mo126": 2.74, "O127": -0.88, "H131": -0.27, "H132": 0.37, "sum over the atoms from the gas": 0.1}, "gap_eV": {"r²SCAN+rVV10": 3.15, "HSE06-D3(BJ)": 4.26}, "dipole_e_Å": -0.4, "other_bonds_since_the_reactants": "Zr97–F128 and Zr103–F129 formed, and Zr97–O119 and Zr103–F128 parted"}, {"state": "the path's end", "is": "a minimum", "energy_eV": 0.11, "lengths_Å": {"H132–O127": 0.96, "Mo126–H131": 1.68, "H131–H132": 2.09}, "bonded_neighbours_Å": {"Mo126": "O119 1.68, O127 1.91, O107 1.98, H131 1.68, F130 2.09, F128 2.10, F129 2.18", "O127": "H132 0.96, Mo126 1.91", "H131": "Mo126 1.68", "H132": "O127 0.96"}, "bader_charges_e": {"Mo126": 2.66, "O127": -1.06, "H131": -0.22, "H132": 0.59, "sum over the atoms from the gas": 0.37}, "gap_eV": {"r²SCAN+rVV10": 3.29, "HSE06-D3(BJ)": 4.44}, "dipole_e_Å": -0.27, "other_bonds_since_the_reactants": "Zr97–F128 and Zr103–F129 formed, and Zr97–O119 and Zr103–F128 parted"}]}], "rates": {"about": "Rates are by transition-state theory, from each named method's energies on r²SCAN+rVV10's structures, with a value for each temperature. The spread is the range of the methods' logarithms. rev-vdW-DF2 and optB88-vdW are close kin, so their agreement shows little. Gases are ideal, with their translation, rigid rotation, symmetry number and spin. Calculated vibrations are r²SCAN+rVV10's harmonic ones, of the whole molecule and of the surface's light atoms that it engages. A small imaginary one counts as real, and any under 50 cm⁻¹ is raised to that. Estimated vibrations come from a rule of ours, which turns a gas's rigid motions into soft vibrations and is fitted to calculated ones, so their prefactors are only typical ones. On 919 calculated states, most of them outside that fit, it misses the free energy's thermal part by 12% on average (about 13-fold in a rate at 280 °C), and by far more with bulky ligands, so it's shifted to match a like calculated state where there is one. Where H₂ meets a precursor's fragment, the estimate for a top or an added product is instead the median of the like calculated ones, which misses those by 7% on average. Every site is taken to cover 0.2 nm², to match the calculated one, to ignore its neighbours and to trap each molecule that strikes it while it's empty. Desorption follows from that by detailed balance. “At once” marks a constant over kT/h, about 10¹³ s⁻¹, where this theory fails and no spread is given. A reaction's rate is how fast an unreacted site is converted for good, if that were its only reaction. A product can fall back until its by-product leaves, or until a further step uses it up, which is assumed to take a second. Only the time that a site spends unreacted is counted, so a rate can exceed that step's. The rate includes the wait for a molecule, so it can't exceed the collisions, and methods that all reach that limit may still differ on the barrier. Tunnelling, other conformers and a weakly bound molecule's free gliding are left out, so the spread isn't the whole error. These are single steps on an ideal face, and not rates of growth.", "celsius": [150, 250, 350, 450], "gas_pressure_Pa": 10, "log10_collisions_with_a_site_per_second": [5.3, 5.2, 5.2, 5.1], "the_whole_molecule": {"vibrations": "calculated", "entropy_of_adsorption_J_per_mol_K_at_250_C_and_1_bar": -105, "desorption": {"log10_rate_constant_per_second": {"r²SCAN+rVV10": ["at once", "at once", "at once", "at once"], "rev-vdW-DF2": ["at once", "at once", "at once", "at once"], "optB88-vdW": ["at once", "at once", "at once", "at once"], "HSE06-D3(BJ)": ["at once", "at once", "at once", "at once"], "ωB97M-V": ["at once", "at once", "at once", "at once"]}}, "log10_share_of_sites_taken_if_it_did_not_react": {"r²SCAN+rVV10": [-9.0, -9.1, -9.1, -9.2], "rev-vdW-DF2": [-9.5, -9.5, -9.5, -9.5], "optB88-vdW": [-9.2, -9.2, -9.3, -9.3], "HSE06-D3(BJ)": [-8.5, -8.7, -8.8, -8.9], "ωB97M-V": [-9.1, -9.2, -9.3, -9.3], "spread": [1.0, 0.8, 0.7, 0.6]}}, "reactions": [{"equation": "MoOF₃* + H₂ → MoHOF₂* + HF", "vibrations": "calculated", "over_its_transition_state_from_the_bound_molecule": {"log10_prefactor_per_second_at_250_C": 12.3, "arrhenius_activation_energy_eV_at_250_C": {"r²SCAN+rVV10": 1.38, "rev-vdW-DF2": 1.26, "optB88-vdW": 1.33, "HSE06-D3(BJ)": 1.18, "ωB97M-V": 1.31}, "log10_rate_constant_per_second": {"r²SCAN+rVV10": [-4.2, -1.0, 1.1, 2.7], "rev-vdW-DF2": [-2.7, 0.2, 2.1, 3.5], "optB88-vdW": [-3.6, -0.5, 1.5, 3.0], "HSE06-D3(BJ)": [-1.8, 0.9, 2.8, 4.1], "ωB97M-V": [-3.3, -0.3, 1.7, 3.2], "spread": [2.4, 1.9, 1.7, 1.4]}}, "log10_reverse_rate_constant_per_second": {"r²SCAN+rVV10": [10.7, 11.1, 11.3, 11.5], "rev-vdW-DF2": [10.9, 11.2, 11.4, 11.6], "optB88-vdW": [11.1, 11.4, 11.5, 11.7], "HSE06-D3(BJ)": [10.5, 10.9, 11.2, 11.4], "ωB97M-V": [9.8, 10.3, 10.7, 11.0], "spread": [1.3, 1.1, 0.8, 0.7]}, "desorption_of_its_by_product": {"log10_prefactor_per_second_at_250_C": 15.2, "arrhenius_activation_energy_eV_at_250_C": {"r²SCAN+rVV10": 0.4, "rev-vdW-DF2": 0.32, "optB88-vdW": 0.35, "HSE06-D3(BJ)": 0.36, "ωB97M-V": 0.34}, "log10_rate_constant_per_second": {"r²SCAN+rVV10": [10.5, 11.4, 12.0, 12.4], "rev-vdW-DF2": [11.3, 12.1, 12.6, 12.9], "optB88-vdW": [11.1, 11.9, 12.4, 12.8], "HSE06-D3(BJ)": [10.9, 11.8, 12.3, 12.7], "ωB97M-V": [11.2, 11.9, 12.5, 12.8], "spread": [0.8, 0.7, 0.6, 0.5]}}, "log10_chance_that_a_colliding_molecule_reacts_before_it_leaves": {"r²SCAN+rVV10": [-18.8, -15.5, -13.3, -11.7], "rev-vdW-DF2": [-17.6, -14.6, -12.6, -11.1], "optB88-vdW": [-18.3, -15.1, -13.0, -11.5], "HSE06-D3(BJ)": [-15.7, -13.0, -11.3, -10.0], "ωB97M-V": [-17.7, -14.8, -12.7, -11.3], "spread": [3.1, 2.5, 2.0, 1.7]}, "log10_rate_per_site_per_second_if_it_were_the_only_reaction": {"r²SCAN+rVV10": [-13.6, -10.2, -8.1, -6.6], "rev-vdW-DF2": [-12.3, -9.4, -7.4, -6.0], "optB88-vdW": [-13.0, -9.9, -7.8, -6.3], "HSE06-D3(BJ)": [-10.4, -7.8, -6.1, -4.8], "ωB97M-V": [-12.5, -9.6, -7.6, -6.1], "spread": [3.2, 2.4, 2.0, 1.8]}}, {"equation": "MoOF₃* + H₂ → MoHF₃(OH)*", "note": "By r²SCAN+rVV10 at 250 °C its product mostly falls back, so its rate rests on the assumed further step, and would be higher if that is quicker.", "vibrations": "calculated and estimated", "over_its_transition_state_from_the_bound_molecule": {"log10_prefactor_per_second_at_250_C": 12.0, "log10_rate_constant_per_second": {"r²SCAN+rVV10": [-4.3, -1.2, 0.9, 2.4], "rev-vdW-DF2": [-4.9, -1.6, 0.5, 2.1], "optB88-vdW": [-5.6, -2.2, 0.1, 1.7], "HSE06-D3(BJ)": [-5.2, -1.9, 0.3, 1.9], "ωB97M-V": [-5.2, -1.9, 0.3, 1.9], "spread": [1.3, 1.0, 0.8, 0.7]}}, "log10_rate_per_site_per_second_if_it_were_the_only_reaction": {"r²SCAN+rVV10": [-13.8, -13.0, -12.6, -12.4], "rev-vdW-DF2": [-15.5, -14.6, -13.9, -13.5], "optB88-vdW": [-15.5, -14.5, -13.9, -13.4], "HSE06-D3(BJ)": [-13.7, -12.2, -11.9, -11.7], "ωB97M-V": [-14.4, -11.4, -11.0, -10.9], "spread": [1.8, 3.2, 2.9, 2.6]}}]}, "notes_on_the_results": {"doubts": ["Every OH bridges two Zr, whereas half of those on the like face of HfO₂ are terminal, so the two differ in their sites as well as their cation.", "The fragment is taken as given. By r²SCAN+rVV10 at 250 °C and 10 Pa it forms at 10^4.2 s⁻¹ for each site.", "The face has rearranged under the bound molecule, in that 1 of its Zr–O bonds parted. The binding includes that, and no barrier to it was searched for."]}, "run_times": ["r²SCAN+rVV10 relaxation, with the learned potential PET-MAD choosing the steps, 8 runs (130 to 132 atoms): 62 to 216 s each on 16 vCPUs (AMD EPYC, Intel Xeon).", "r²SCAN+rVV10 single point, with a search for lower electronic states, 15 runs (130 to 132 atoms): 119 to 341 s each on 16 vCPUs (AMD EPYC, Intel Xeon).", "r²SCAN+rVV10 relaxation of a molecule in the DFT code, with the learned potential PET-MAD choosing the steps, 2 runs (2 atoms): 11 to 30 s each on 8 vCPUs (AMD EPYC, Intel Xeon).", "r²SCAN+rVV10 single point of a molecule in the DFT code, with a search for lower electronic states, 2 runs (2 atoms): 14 to 38 s each on 8 vCPUs (AMD EPYC, Intel Xeon).", "search for the step's paths with the learned potential PET-MAD and D3(BJ), 2 runs (132 atoms): 1,986 to 2,625 s each on 16 vCPUs (AMD EPYC, Intel Xeon).", "first guesses at the step's saddles with the learned potential PET-MAD and D3(BJ), 2 runs (132 atoms): 321 to 427 s each on 16 vCPUs (AMD EPYC, Intel Xeon).", "searches for saddles and their ends with a learned potential, and not DFT, 6 runs (132 atoms): 20 to 95 s each on one shared H100.", "turning groups about their bonds, with no energies, 2 runs: 2 to 3 s each on 4 vCPUs (AMD EPYC).", "checks of the proposed structures with the learned potential PET-MAD and D3(BJ), 2 runs (132 atoms): 186 to 233 s each on 8 vCPUs (AMD EPYC, Intel Xeon).", "r²SCAN+rVV10 search for saddles and their ends in the DFT code, with the learned potential PET-MAD choosing the steps, 2 runs (132 atoms): 676 to 2,156 s each on 32 vCPUs (AMD EPYC, Intel Xeon).", "anneals by molecular dynamics, and relaxations with a learned potential, and not DFT, 2 runs (130 to 132 atoms): 16 to 53 s each on one shared H100.", "rev-vdW-DF2 single point of a molecule in the DFT code, with a search for lower electronic states, 2 runs (2 atoms): 11 to 51 s each on 8 vCPUs (AMD EPYC, Intel Xeon).", "optB88-vdW single point of a molecule in the DFT code, with a search for lower electronic states, 2 runs (2 atoms): 9 to 52 s each on 8 vCPUs (AMD EPYC, Intel Xeon).", "HSE06-D3(BJ) single point of a molecule in the DFT code, with a search for lower electronic states, 2 runs (2 atoms): 13 to 58 s each on 8 vCPUs (AMD EPYC, Intel Xeon).", "ωB97M-V single point of a molecule in the DFT code, with a search for lower electronic states, 2 runs (2 atoms): 33 to 133 s each on 8 vCPUs (AMD EPYC, Intel Xeon).", "rev-vdW-DF2 single point, with a search for lower electronic states (130 atoms): 76 s on 16 vCPUs (AMD EPYC).", "optB88-vdW single point, with a search for lower electronic states (130 atoms): 68 s on 16 vCPUs (AMD EPYC).", "HSE06-D3(BJ) single point, with a search for lower electronic states (130 atoms): 591 s on 16 vCPUs (AMD EPYC).", "ωB97M-V single point, with a search for lower electronic states (130 atoms): 4,034 s on 16 vCPUs (Intel Xeon).", "rev-vdW-DF2 single points on 4 structures in the DFT code, with a search for lower electronic states (132 atoms): 941 s on 16 vCPUs (Intel Xeon).", "optB88-vdW single points on 4 structures in the DFT code, with a search for lower electronic states (132 atoms): 476 s on 16 vCPUs (Intel Xeon).", "HSE06-D3(BJ) single points on 4 structures in the DFT code, with a search for lower electronic states (132 atoms): 4,628 s on 16 vCPUs (Intel Xeon).", "ωB97M-V single points on 4 structures in the DFT code, with a search for lower electronic states (132 atoms): 20,706 s on 16 vCPUs (Intel Xeon).", "rev-vdW-DF2 single points on 3 structures in the DFT code, with a search for lower electronic states (132 atoms): 230 s on 16 vCPUs (AMD EPYC).", "optB88-vdW single points on 3 structures in the DFT code, with a search for lower electronic states (132 atoms): 165 s on 16 vCPUs (AMD EPYC).", "HSE06-D3(BJ) single points on 3 structures in the DFT code, with a search for lower electronic states (132 atoms): 5,654 s on 16 vCPUs (Intel Xeon).", "ωB97M-V single points on 3 structures in the DFT code, with a search for lower electronic states (132 atoms): 8,222 s on 16 vCPUs (AMD EPYC).", "r²SCAN+rVV10 force constants by finite differences in the DFT code, 9 runs (130 to 132 atoms): 104 to 922 s each on 16 vCPUs (AMD EPYC, Intel Xeon).", "r²SCAN+rVV10 force constants by finite differences in the DFT code, 2 runs (2 atoms): 23 to 100 s each on 8 vCPUs (AMD EPYC, Intel Xeon)."]}